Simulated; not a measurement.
{"fragment": "CH3CH2I", "formula": "C2H5I", "covered_by": "cymene*, 1 in the cell, or 0.6 a nm²", "abbreviations": {"cymene": "p-cymene, C10H14"}, "face": "Ru(0001)", "about": "Part of a network of reactions for the thermal atomic layer deposition of Ru on itself. The slab was cut from the crystal at rev-vdW-DF2's lattice (a = 2.711, c = 4.276 Å), and is 6.4 Å thick, with its lowest 50% of atoms held. In rev-vdW-DF2's tests of this slab with Cl, CO and an adatom, a finer k-mesh than the energies' moved an energy of adsorption by up to 0.01 eV (0.5%), a wider cell (where the site was the same) by 0.01 eV (0.6%), and more held layers by 0.07 eV (3.3%), where the percentages are of those energies' mean size.", "method": "Plane-wave PAW DFT in our DFT code. rev-vdW-DF2 made the structures and vibrations, from starts that learned potentials proposed, and r²SCAN+rVV10, optB88-vdW and RPBE are single points on those structures. optB88-vdW is close kin to rev-vdW-DF2, so their agreement shows little. RPBE has no dispersion, so it binds large fragments too weakly, to the slab and to each other. A star marks what is adsorbed. Energies are electronic, with no zero-point energy unless they say so. PET-MAD ran with D3 dispersion. The slab is Ru100, with its lowest 50 atoms held, in a cell of 1.59 nm² by 25 Å, with a dipole correction. Its k-mesh is 2×2 shifted for structures and 3×3 shifted for energies, which are extrapolated from a Gaussian smearing of 0.2 eV. Each energy had a search for lower electronic states. rev-vdW-DF2's also tested for a magnet, and the other methods have spin only where it found one. In a bond or a structure the slab's atoms are marked (s) and the layer's (l), and z is from the slab's highest atom under the layer alone. Atoms count as bonded within 1.22 times the sum of their covalent radii plus 0.1 Å, and hollows of different stacking aren't told apart. Wavenumbers are with the slab held still, so by the reduced mass the stretch of a bond to one of its atoms is too low, by up to about half where that atom is much the lighter. The layer is held still too, so the stretch of a heavy atom's bond to one of its light atoms can be several times too low. The layer's copies are spectators, and whatever the equation names is added to them. Every structure has that same count, which stay whole on the slab but are arranged anew, and its energy is taken against the layer alone, as its own search arranged it, which needn't be the lowest way. What is added can squeeze the spectators into the rest of a small cell, which can cost more than on a wide face at this coverage. Only a metal atom that is added, bare or in a complex, may bond to spectators, and not if one of its ligands is their like. Any other bond to one counts as another species, and so as another step. Whether such a layer would form, or last at a process's temperature, isn't tested here.", "the_layer_alone_in_rev-vdW-DF2": {"copies_by_their_bonds": {"C to 1 Ru (×5); H to 1 Ru": 1}}, "known_errors": ["Against 9 binding energies of H, O and small molecules on Ru, Rh and Ir, derived from measurements, the mean absolute error was 0.33 eV (29% of the mean size) in rev-vdW-DF2, 0.49 (43%) in r²SCAN+rVV10, 0.33 (29%) in optB88-vdW and 0.29 (25%) in RPBE. In rev-vdW-DF2, all of them were too strong. RPBE's error is mostly that of NH₃ and two alkanes, which it binds too weakly or not at all. In rev-vdW-DF2, 7 differences between them of over 0.2 eV (0.61 on average) were 25% off, and 100% had the right sign. So rev-vdW-DF2 missed our pass mark (0.2 eV and 25%, with differences under 50% off and 85% right in sign). Trends between faces are barely tested. No measured case had a halogen, a precursor or a large ligand, or was on Mo or a compound.", "That check is of clean faces. Among spectators only two values were checked, water's binding among O on Ru and CO's barrier to burning among O on Rh (with 0.44 of a layer, against the measured 0.5), and the mean absolute error was 0.18 eV (20% of the mean size) in rev-vdW-DF2, 0.33 (37%) in r²SCAN+rVV10, 0.18 (21%) in optB88-vdW and 0.27 (30%) in RPBE. These are too few for a pass.", "A lower arrangement may exist. A fragment that is no step's reactant has seldom had such a start.", "Of 161 random states and tops on covered faces, a search twice as long from another seed found one lower by over 0.1 eV for 29 (18%), by 1.12 eV at most, and only a higher one for 25. It found one for 1 of the 2 that had none.", "In 14 random cases with no spin in the narrower cells, VASP's r²SCAN+rVV10 gave the saddles' heights over their two ends within 0.008 eV of this program's on average (1.0% of their mean size), and 0.04 eV at worst."], "search": "The learned potential PET-MAD relaxed 73 starts, and then 32 changes to the lowest. Another learned potential relaxed the lowest again. DFT relaxed 4 of the proposed structures.", "reaction": "CH3CH2I(g) → CH3CH2I*", "its_energy_eV": {"covered": {"rev-vdW-DF2": -1.34, "r²SCAN+rVV10": -1.52, "optB88-vdW": -1.34, "RPBE": -0.28, "range": "1.24 eV, 111% of their mean size (0.18 eV without RPBE)", "signs": "agree"}, "clean": {"rev-vdW-DF2": -1.43, "r²SCAN+rVV10": -1.64, "optB88-vdW": -1.4, "RPBE": -0.44}}, "rise_from_the_clean_face_eV": {"rev-vdW-DF2": 0.1, "r²SCAN+rVV10": 0.12, "optB88-vdW": 0.06, "RPBE": 0.16, "range": "0.10 eV, 91% of their mean size (0.06 eV without RPBE)", "signs": "agree"}, "in_rev-vdW-DF2": {"bonded": "I to 3 Ru", "bonded_on_the_clean_face": "I to 3 Ru", "bonds_to_the_slab_Å": {"I8–Ru(s)": [2.69, 2.71, 3.19]}, "own_bonds_Å": {"C1–H2": 1.1, "C1–H3": 1.1, "C1–H4": 1.1, "C1–C5": 1.5, "C5–H6": 1.1, "C5–H7": 1.1, "C5–I8": 2.29}, "bader_charge_e": 0.08, "bader_charges_e": {"C1": 0.03, "H2": 0.01, "H3": -0.0, "H4": 0.02, "C5": -0.14, "H6": 0.03, "H7": 0.04, "I8": 0.1}, "work_function_eV": {"the_layer_alone": 4.25, "with_it": 3.81}, "wavenumbers_cm-1": "41 46 68 76 105 117 218 242 363 699 890 921 1023 1118 1190 1352 1399 1422 1424 2896 2933 2954 2993 3035", "to_the_nearest_spectators_Å": ["H2–C(l) 3.08"], "structure_Å": "C1 0.00 0.00 3.75; H2 -0.11 -0.96 4.28; H3 -0.42 0.78 4.40; H4 -0.61 -0.06 2.83; C5 1.45 0.24 3.43; H6 2.10 0.40 4.29; H7 1.89 -0.47 2.71; I8 1.66 2.22 2.28; Ru(s) 0.31 1.99 -0.03; Ru(s) 1.69 4.39 -0.06; Ru(s) 3.07 1.99 -0.02; C(l) -0.47 -3.89 3.40"}, "notes": ["Some of the clean face's values are from a cell of another width."], "run_times": ["a search for a fragment's layers with the learned potential PET-MAD (244 atoms): 3,726 s on 16 vCPUs (AMD EPYC).", "anneals by molecular dynamics, and relaxations with a learned potential, and not DFT (124 atoms): 136 s on one shared H100.", "relaxations with a learned potential, and not DFT, 2 runs (124 to 132 atoms): 2 s each on one shared H100.", "rev-vdW-DF2 relaxation of a slab in our DFT code, 9 runs (124 to 132 atoms): 252 to 937 s each on 16 vCPUs (AMD EPYC, Intel Xeon).", "a run of our DFT code that needed more memory (124 atoms): 637 s on 16 vCPUs (AMD EPYC).", "rev-vdW-DF2 single point on a slab in our DFT code, with a search for lower electronic states (124 atoms): 344 s on 32 vCPUs (AMD EPYC).", "a search for a fragment's poses with the learned potential PET-MAD (108 atoms): 499 s on 16 vCPUs (AMD EPYC).", "a search for a fragment's poses among spectators with the learned potential PET-MAD (132 atoms): 680 s on 16 vCPUs (AMD EPYC).", "r²SCAN+rVV10 single point on a slab in our DFT code, with a search for lower electronic states, 2 runs (124 to 132 atoms): 345 to 495 s each on 16 vCPUs (AMD EPYC, Intel Xeon).", "optB88-vdW single point on a slab in our DFT code, with a search for lower electronic states, 2 runs (124 to 132 atoms): 95 to 232 s each on 16 vCPUs (AMD EPYC, Intel Xeon).", "RPBE single point on a slab in our DFT code, with a search for lower electronic states, 2 runs (124 to 132 atoms): 77 to 250 s each on 16 vCPUs (AMD EPYC, Intel Xeon).", "rev-vdW-DF2 single point on a slab in our DFT code, with a search for lower electronic states, 2 runs (124 to 132 atoms): 85 to 977 s each on 16 vCPUs (AMD EPYC).", "rev-vdW-DF2 force constants of an adsorbate by finite differences in our DFT code, 2 runs (132 atoms): 1,172 to 1,700 s each on 16 vCPUs (Intel Xeon)."]}